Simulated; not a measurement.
{"material": "amorphous Nb₀.₇Hf₀.₃O₂.₀₁N₀.₂₂ on GaN", "family": "amorphous insulators on GaN and silicon carbide", "design": {"channel": "GaN", "host": "Nb", "guest": "Hf", "share": 0.3, "nitrogen": 0.1}, "what": "one periodic stack of amorphous Nb₀.₇Hf₀.₃O₂.₀₁N₀.₂₂ and GaN(0001), with two interfaces", "formula": "Ga120Hf10Nb23H18N129O73", "method": "Quenched from the melt with the learned potential PET-MAD, and partly relaxed in r²SCAN with the channel's inner planes held. The barriers use this stack's line-up, HSE06 edges for the channel, and dielectric-dependent PBE0 edges for the vibrating glass. The channel is two mirrored halves, whose backs are capped with hydrogen and face each other across a gap.", "check_against_measurements": {"summary": "Barriers for holes were compared with 18 photoemission values from three groups, mostly of simple oxides on GaN. A change of insulator within one group's values was 0.63 eV off, against 1.03 eV for predicting no change, but among the metal oxides alone it was hardly better than predicting no change. Barriers for electrons failed the same check (1.6 eV off, no better than no change), and oxynitrides, the interface's own dipole and the other properties are unchecked.", "properties": {"barrier for holes": {"bar": "missed, with an error in a change of 0.63 eV, where 0.5 was allowed and predicting no change gives 1.03", "least_change_taken_as_resolved": "0.65 eV"}}, "failed": {"barrier for electrons": "an error in a change of 1.63 eV, against a bar of 0.50 and 1.60 for predicting no change"}}, "known_limit": "Against 12 measured cases on GaN and SiC, ten of this method's conduction edges were within about 0.8 eV, as often high as low. MgO's was about 3 eV too low, and that of an oxide of Al and Ti 1.5 eV too high. So a change in the barrier for electrons between insulators was no better than predicting none.", "caveats": ["By our own rule, a cell is partly crystallised if its cations' strongest Bragg peak is over half a perfect crystal's. Glassy ones have 0.15 to 0.4 of it, and some lie between.", "The hybrid's gaps of these glasses can miss those of real films by about 2 eV either way. Silica's is 9.9 eV against a measured 8.9 (Afanas'ev and Stesmans, 2000), and MgO's barriers on GaN are 2.3 eV for holes and 0.1 for electrons, against a measured 1.2 and 2.8 (Supardan and colleagues, 2019)."], "quench_ps": 13.8, "partly_crystallised": false, "strongest_bragg_peak_of_the_cations": 0.257, "barriers_ev": {"electrons": 1.024, "holes": 0.262}, "r2scan_gap_at_one_k_point_ev": 1.853, "largest_force_left_ev_angstrom": 0.129, "structure_from_learned_potential": {"lattice_angstrom": [[9.567, 5.524, 0.0], [-9.567, 5.524, 0.0], [0.0, 0.0, 49.898]], "sites_fractional": [["Ga", 0.0018, 0.5019, 0.5629], ["Ga", 0.1654, 0.8337, 0.5618], ["Ga", 0.9979, 0.0015, 0.5605], ["Ga", 0.1651, 0.3363, 0.5632], ["Ga", 0.3334, 0.6702, 0.5626], ["Ga", 0.3317, 0.1687, 0.561], ["Ga", 0.4979, 0.5018, 0.5634], ["Ga", 0.6683, 0.8381, 0.5615], ["Ga", 0.4993, 0.0053, 0.5602], ["Ga", 0.6673, 0.3367, 0.5623], ["Ga", 0.8332, 0.6712, 0.5633], ["Ga", 0.8336, 0.1705, 0.5616], ["N", 0.167, 0.6683, 0.5493], ["N", 0.3306, 0.0017, 0.5484], ["N", 0.1653, 0.1702, 0.5493], ["N", 0.3341, 0.5034, 0.5498], ["N", 0.4998, 0.8367, 0.5501], ["N", 0.5, 0.3362, 0.5496], ["N", 0.6643, 0.6675, 0.5499], ["N", 0.8334, 0.0044, 0.5485], ["N", 0.6678, 0.1721, 0.5487], ["N", 0.8351, 0.5038, 0.5507], ["N", 0.9975, 0.8332, 0.5489], ["N", 0.0009, 0.3365, 0.5492], ["Ga", 0.1667, 0.6667, 0.5104], ["Ga", 0.3325, 0.0, 0.5098], ["Ga", 0.1665, 0.1676, 0.5102], ["Ga", 0.3336, 0.5003, 0.5107], ["Ga", 0.4997, 0.8332, 0.5104], ["Ga", 0.5002, 0.334, 0.5104], ["Ga", 0.6662, 0.6662, 0.5107], ["Ga", 0.8334, 0.0008, 0.5098], ["Ga", 0.6674, 0.1679, 0.5099], ["Ga", 0.834, 0.5007, 0.5109], ["Ga", 0.9994, 0.8327, 0.5102], ["Ga", 0.0006, 0.3339, 0.5104], ["N", 0.0, 0.5, 0.4974], ["N", 0.1667, 0.8333, 0.4974], ["N", 0.0, 0.0, 0.4974], ["N", 0.1667, 0.3333, 0.4974], ["N", 0.3333, 0.6667, 0.4974], ["N", 0.3333, 0.1667, 0.4974], ["N", 0.5, 0.5, 0.4974], ["N", 0.6667, 0.8333, 0.4974], ["N", 0.5, 0.0, 0.4974], ["N", 0.6667, 0.3333, 0.4974], ["N", 0.8333, 0.6667, 0.4974], ["N", 0.8333, 0.1667, 0.4974], ["Ga", 0.0, 0.5, 0.4582], ["Ga", 0.1667, 0.8333, 0.4582], ["Ga", 0.0, 0.0, 0.4582], ["Ga", 0.1667, 0.3333, 0.4582], ["Ga", 0.3333, 0.6667, 0.4582], ["Ga", 0.3333, 0.1667, 0.4582], ["Ga", 0.5, 0.5, 0.4582], ["Ga", 0.6667, 0.8333, 0.4582], ["Ga", 0.5, 0.0, 0.4582], ["Ga", 0.6667, 0.3333, 0.4582], ["Ga", 0.8333, 0.6667, 0.4582], ["Ga", 0.8333, 0.1667, 0.4582], ["N", 0.1667, 0.6667, 0.4454], ["N", 0.3333, 1.0, 0.4454], ["N", 0.1667, 0.1667, 0.4454], ["N", 0.3333, 0.5, 0.4454], ["N", 0.5, 0.8333, 0.4454], ["N", 0.5, 0.3333, 0.4454], ["N", 0.6667, 0.6667, 0.4454], ["N", 0.8333, 1.0, 0.4454], ["N", 0.6667, 0.1667, 0.4454], ["N", 0.8333, 0.5, 0.4454], ["N", 0.0, 0.8333, 0.4454], ["N", 1.0, 0.3333, 0.4454], ["Ga", 0.1667, 0.6667, 0.4062], ["Ga", 0.3333, 1.0, 0.4062], ["Ga", 0.1667, 0.1667, 0.4062], ["Ga", 0.3333, 0.5, 0.4062], ["Ga", 0.5, 0.8333, 0.4062], ["Ga", 0.5, 0.3333, 0.4062], ["Ga", 0.6667, 0.6667, 0.4062], ["Ga", 0.8333, 1.0, 0.4062], ["Ga", 0.6667, 0.1667, 0.4062], ["Ga", 0.8333, 0.5, 0.4062], ["Ga", 0.0, 0.8333, 0.4062], ["Ga", 1.0, 0.3333, 0.4062], ["N", 0.0, 0.5, 0.3933], ["N", 0.1667, 0.8333, 0.3933], ["N", 0.0, 0.0, 0.3933], ["N", 0.1667, 0.3333, 0.3933], ["N", 0.3333, 0.6667, 0.3933], ["N", 0.3333, 0.1667, 0.3933], ["N", 0.5, 0.5, 0.3933], ["N", 0.6667, 0.8333, 0.3933], ["N", 0.5, 0.0, 0.3933], ["N", 0.6667, 0.3333, 0.3933], ["N", 0.8333, 0.6667, 0.3933], ["N", 0.8333, 0.1667, 0.3933], ["Ga", 0.0, 0.5, 0.3541], ["Ga", 0.1667, 0.8333, 0.3541], ["Ga", 0.0, 0.0, 0.3541], ["Ga", 0.1667, 0.3333, 0.3541], ["Ga", 0.3333, 0.6667, 0.3541], ["Ga", 0.3333, 0.1667, 0.3541], ["Ga", 0.5, 0.5, 0.3541], ["Ga", 0.6667, 0.8333, 0.3541], ["Ga", 0.5, 0.0, 0.3541], ["Ga", 0.6667, 0.3333, 0.3541], ["Ga", 0.8333, 0.6667, 0.3541], ["Ga", 0.8333, 0.1667, 0.3541], ["N", 0.1667, 0.6667, 0.3413], ["N", 0.3333, 1.0, 0.3413], ["N", 0.1667, 0.1667, 0.3413], ["N", 0.3333, 0.5, 0.3413], ["N", 0.5, 0.8333, 0.3413], ["N", 0.5, 0.3333, 0.3413], ["N", 0.6667, 0.6667, 0.3413], ["N", 0.8333, 1.0, 0.3413], ["N", 0.6667, 0.1667, 0.3413], ["N", 0.8333, 0.5, 0.3413], ["N", 0.0, 0.8333, 0.3413], ["N", 1.0, 0.3333, 0.3413], ["H", 0.3333, 1.0, 0.3208], ["H", 0.1667, 0.1667, 0.3208], ["H", 0.3333, 0.5, 0.3208], ["H", 0.5, 0.8333, 0.3208], ["H", 0.6667, 0.6667, 0.3208], ["H", 0.6667, 0.1667, 0.3208], ["H", 0.8333, 0.5, 0.3208], ["H", 0.0, 0.8333, 0.3208], ["H", 1.0, 0.3333, 0.3208], ["Ga", 0.0064, 0.5055, 0.0011], ["Ga", 0.1692, 0.8337, 0.0003], ["Ga", 0.0021, 0.9995, 0.999], ["Ga", 0.1696, 0.3343, 0.9983], ["Ga", 0.3342, 0.6664, 0.0003], ["Ga", 0.3371, 0.1718, 0.9983], ["Ga", 0.5034, 0.4997, 0.9979], ["Ga", 0.6716, 0.8348, 0.0069], ["Ga", 0.5022, 0.0043, 0.0064], ["Ga", 0.6703, 0.3411, 0.0007], ["Ga", 0.8401, 0.6698, 1.0], ["Ga", 0.8392, 0.1712, 0.9994], ["N", 0.1738, 0.6718, 0.0146], ["N", 0.3355, 0.0042, 0.0126], ["N", 0.1672, 0.1662, 0.0121], ["N", 0.3372, 0.501, 0.0117], ["N", 0.5035, 0.836, 0.0128], ["N", 0.502, 0.3357, 0.0133], ["N", 0.6682, 0.666, 0.0127], ["N", 0.8366, 0.0026, 0.0133], ["N", 0.671, 0.1712, 0.0121], ["N", 0.8392, 0.5046, 0.0136], ["N", 0.0041, 0.8366, 0.0129], ["N", 0.0049, 0.3365, 0.0127], ["Ga", 0.1672, 0.6672, 0.0526], ["Ga", 0.3313, 0.0009, 0.0524], ["Ga", 0.1669, 0.167, 0.0513], ["Ga", 0.3336, 0.499, 0.0513], ["Ga", 0.4987, 0.832, 0.0535], ["Ga", 0.4997, 0.3334, 0.0518], ["Ga", 0.6664, 0.6637, 0.0525], ["Ga", 0.8362, 0.0023, 0.0527], ["Ga", 0.6694, 0.1696, 0.0525], ["Ga", 0.8348, 0.501, 0.0523], ["Ga", 0.0004, 0.8339, 0.0519], ["Ga", 0.002, 0.3346, 0.0517], ["N", 0.0, 0.5, 0.0649], ["N", 0.1667, 0.8333, 0.0649], ["N", 0.0, 0.0, 0.0649], ["N", 0.1667, 0.3333, 0.0649], ["N", 0.3333, 0.6667, 0.0649], ["N", 0.3333, 0.1667, 0.0649], ["N", 0.5, 0.5, 0.0649], ["N", 0.6667, 0.8333, 0.0649], ["N", 0.5, 0.0, 0.0649], ["N", 0.6667, 0.3333, 0.0649], ["N", 0.8333, 0.6667, 0.0649], ["N", 0.8333, 0.1667, 0.0649], ["Ga", 0.0, 0.5, 0.1041], ["Ga", 0.1667, 0.8333, 0.1041], ["Ga", 0.0, 0.0, 0.1041], ["Ga", 0.1667, 0.3333, 0.1041], ["Ga", 0.3333, 0.6667, 0.1041], ["Ga", 0.3333, 0.1667, 0.1041], ["Ga", 0.5, 0.5, 0.1041], ["Ga", 0.6667, 0.8333, 0.1041], ["Ga", 0.5, 0.0, 0.1041], ["Ga", 0.6667, 0.3333, 0.1041], ["Ga", 0.8333, 0.6667, 0.1041], ["Ga", 0.8333, 0.1667, 0.1041], ["N", 0.1667, 0.6667, 0.1169], ["N", 0.3333, 1.0, 0.1169], ["N", 0.1667, 0.1667, 0.1169], ["N", 0.3333, 0.5, 0.1169], ["N", 0.5, 0.8333, 0.1169], ["N", 0.5, 0.3333, 0.1169], ["N", 0.6667, 0.6667, 0.1169], ["N", 0.8333, 1.0, 0.1169], ["N", 0.6667, 0.1667, 0.1169], ["N", 0.8333, 0.5, 0.1169], ["N", 0.0, 0.8333, 0.1169], ["N", 1.0, 0.3333, 0.1169], ["Ga", 0.1667, 0.6667, 0.1561], ["Ga", 0.3333, 1.0, 0.1561], ["Ga", 0.1667, 0.1667, 0.1561], ["Ga", 0.3333, 0.5, 0.1561], ["Ga", 0.5, 0.8333, 0.1561], ["Ga", 0.5, 0.3333, 0.1561], ["Ga", 0.6667, 0.6667, 0.1561], ["Ga", 0.8333, 1.0, 0.1561], ["Ga", 0.6667, 0.1667, 0.1561], ["Ga", 0.8333, 0.5, 0.1561], ["Ga", 0.0, 0.8333, 0.1561], ["Ga", 1.0, 0.3333, 0.1561], ["N", 0.0, 0.5, 0.169], ["N", 0.1667, 0.8333, 0.169], ["N", 0.0, 0.0, 0.169], ["N", 0.1667, 0.3333, 0.169], ["N", 0.3333, 0.6667, 0.169], ["N", 0.3333, 0.1667, 0.169], ["N", 0.5, 0.5, 0.169], ["N", 0.6667, 0.8333, 0.169], ["N", 0.5, 0.0, 0.169], ["N", 0.6667, 0.3333, 0.169], ["N", 0.8333, 0.6667, 0.169], ["N", 0.8333, 0.1667, 0.169], ["Ga", 0.0, 0.5, 0.2082], ["Ga", 0.1667, 0.8333, 0.2082], ["Ga", 0.0, 0.0, 0.2082], ["Ga", 0.1667, 0.3333, 0.2082], ["Ga", 0.3333, 0.6667, 0.2082], ["Ga", 0.3333, 0.1667, 0.2082], ["Ga", 0.5, 0.5, 0.2082], ["Ga", 0.6667, 0.8333, 0.2082], ["Ga", 0.5, 0.0, 0.2082], ["Ga", 0.6667, 0.3333, 0.2082], ["Ga", 0.8333, 0.6667, 0.2082], ["Ga", 0.8333, 0.1667, 0.2082], ["N", 0.1667, 0.6667, 0.221], ["N", 0.3333, 1.0, 0.221], ["N", 0.1667, 0.1667, 0.221], ["N", 0.3333, 0.5, 0.221], ["N", 0.5, 0.8333, 0.221], ["N", 0.5, 0.3333, 0.221], ["N", 0.6667, 0.6667, 0.221], ["N", 0.8333, 1.0, 0.221], ["N", 0.6667, 0.1667, 0.221], ["N", 0.8333, 0.5, 0.221], ["N", 0.0, 0.8333, 0.221], ["N", 1.0, 0.3333, 0.221], ["H", 0.3333, 1.0, 0.2415], ["H", 0.1667, 0.1667, 0.2415], ["H", 0.3333, 0.5, 0.2415], ["H", 0.5, 0.8333, 0.2415], ["H", 0.6667, 0.6667, 0.2415], ["H", 0.6667, 0.1667, 0.2415], ["H", 0.8333, 0.5, 0.2415], ["H", 0.0, 0.8333, 0.2415], ["H", 1.0, 0.3333, 0.2415], ["O", 0.6832, 0.6481, 0.7527], ["Nb", 0.9022, 0.8386, 0.932], ["O", 0.7382, 0.6897, 0.9192], ["N", 0.9792, 0.6844, 0.7485], ["Nb", 0.1948, 0.6845, 0.9459], ["O", 0.1892, 0.2924, 0.8653], ["O", 0.3453, 0.6896, 0.9636], ["Nb", 0.932, 0.4938, 0.672], ["O", 0.7024, 0.8629, 0.5976], ["O", 0.9973, 0.9872, 0.5976], ["O", 0.8071, 0.386, 0.6998], ["O", 0.3236, 0.1693, 0.5987], ["Hf", 0.4803, 0.9074, 0.7113], ["O", 0.1816, 0.8284, 0.9641], ["Nb", 0.0685, 0.095, 0.8843], ["N", 0.0834, 0.2517, 0.6963], ["O", 0.792, 0.5896, 0.799], ["Nb", 0.0986, 0.6565, 0.7265], ["O", 0.6069, 0.1028, 0.7205], ["O", 0.8331, 0.1861, 0.5976], ["O", 0.142, 0.9839, 0.8747], ["O", 0.1548, 0.347, 0.8104], ["Nb", 0.695, 0.2426, 0.7472], ["Nb", 0.3459, 0.468, 0.8742], ["O", 0.8677, 0.2255, 0.7432], ["N", 0.3376, 0.518, 0.7089], ["O", 0.1526, 0.3078, 0.7579], ["Hf", 0.5051, 0.6198, 0.7372], ["O", 0.4926, 0.4866, 0.6012], ["O", 0.4924, 0.3319, 0.6397], ["O", 0.6593, 0.3709, 0.8359], ["Nb", 0.1656, 0.6327, 0.8434], ["O", 0.4593, 0.1714, 0.8747], ["O", 0.766, 0.3525, 0.8825], ["O", 0.949, 0.0891, 0.8559], ["N", 0.84, 0.013, 0.6476], ["Nb", 0.5105, 0.1771, 0.6202], ["O", 0.0464, 0.4328, 0.8628], ["O", 0.3575, 0.4839, 0.9099], ["O", 0.6636, 0.4071, 0.7366], ["O", 0.8125, 0.6729, 0.6004], ["Hf", 0.3597, 0.3373, 0.9387], ["N", 0.9245, 0.9989, 0.9111], ["O", 0.8568, 0.5088, 0.9223], ["O", 0.624, 0.6081, 0.7003], ["O", 0.4638, 0.2785, 0.6937], ["O", 0.3402, 0.0412, 0.6408], ["Nb", 0.7961, 0.5744, 0.7623], ["Hf", 0.0127, 0.272, 0.8389], ["N", 0.7787, 0.5066, 0.6584], ["Nb", 0.1821, 0.5276, 0.6198], ["O", 0.1779, 0.3175, 0.9611], ["Nb", 0.8144, 0.4306, 0.8141], ["Nb", 0.2109, 0.4492, 0.6824], ["O", 0.2557, 0.8213, 0.8522], ["O", 0.3962, 0.5563, 0.772], ["O", 0.0495, 0.543, 0.9659], ["O", 0.2195, 0.6156, 0.8075], ["Nb", 0.3192, 0.3468, 0.6244], ["O", 0.6903, 0.385, 0.9654], ["Nb", 0.0472, 0.3203, 0.7308], ["Hf", 0.6708, 0.5239, 0.6245], ["N", 0.3114, 0.4717, 0.6478], ["Nb", 0.3329, 0.1095, 0.6773], ["O", 0.9513, 0.2784, 0.9112], ["Hf", 0.0186, 0.0599, 0.6742], ["Hf", 0.1589, 0.9866, 0.6186], ["O", 0.1244, 0.5535, 0.9166], ["Nb", 0.1715, 0.831, 0.8869], ["Nb", 0.8279, 0.871, 0.6231], ["O", 0.0461, 0.647, 0.8773], ["O", 0.1486, 0.5738, 0.6563], ["O", 0.5604, 0.8459, 0.6809], ["O", 0.5039, 0.0505, 0.5958], ["O", 0.8566, 0.9035, 0.695], ["O", 0.2834, 0.7955, 0.7278], ["O", 0.3171, 0.6057, 0.858], ["O", 0.9367, 0.3402, 0.6524], ["O", 0.5499, 0.8076, 0.7347], ["Nb", 0.214, 0.4791, 0.7822], ["O", 0.0686, 0.4771, 0.7054], ["O", 0.351, 0.1934, 0.9624], ["O", 0.1822, 0.205, 0.9151], ["O", 0.1121, 0.5115, 0.7536], ["O", 0.5039, 0.4612, 0.8646], ["O", 0.1629, 0.8429, 0.598], ["O", 0.6262, 0.1625, 0.6454], ["O", 0.5541, 0.3858, 0.9149], ["O", 0.2841, 0.8307, 0.9132], ["Nb", 0.7086, 0.5103, 0.9387], ["N", 0.188, 0.361, 0.601], ["O", 0.8164, 0.4053, 0.7749], ["O", 0.513, 0.4956, 0.9611], ["O", 0.8321, 0.6855, 0.9636], ["O", 0.8576, 0.1653, 0.964], ["O", 0.9761, 0.9893, 0.9621], ["O", 0.1647, 0.0357, 0.6944], ["O", 0.1996, 0.1717, 0.6475], ["O", 0.5899, 0.151, 0.7734], ["O", 0.3831, 0.9876, 0.6885], ["Hf", 0.9996, 0.1735, 0.94], ["O", 0.3231, 0.6671, 0.6002], ["Nb", 0.9533, 0.4356, 0.8981], ["Nb", 0.5902, 0.3418, 0.8738], ["Nb", 0.6863, 0.7801, 0.6797], ["O", 0.0046, 0.9012, 0.6457], ["O", 0.9828, 0.573, 0.8276], ["O", 0.6536, 0.3484, 0.6002], ["O", 0.0301, 0.504, 0.5999], ["Hf", 0.8031, 0.1675, 0.6349], ["N", 0.6933, 0.7083, 0.6454], ["Hf", 0.6541, 0.4363, 0.6951], ["O", 0.0375, 0.8143, 0.9165], ["O", 0.864, 0.289, 0.8202], ["O", 0.026, 0.6696, 0.6925]]}, "structure_after_r2scan": {"lattice_angstrom": [[9.567, 5.524, 0.0], [-9.567, 5.524, 0.0], [0.0, 0.0, 49.898]], "sites_fractional": [["Ga", 0.0011, 0.5001, 0.5631], ["Ga", 0.1643, 0.8321, 0.5615], ["Ga", 0.9961, 0.9993, 0.5605], ["Ga", 0.165, 0.3346, 0.5635], ["Ga", 0.3319, 0.6678, 0.563], ["Ga", 0.331, 0.1669, 0.5612], ["Ga", 0.4966, 0.4996, 0.5637], ["Ga", 0.667, 0.8359, 0.5616], ["Ga", 0.4984, 0.0036, 0.5603], ["Ga", 0.666, 0.3343, 0.5624], ["Ga", 0.8319, 0.6689, 0.5631], ["Ga", 0.8325, 0.1686, 0.5617], ["N", 0.1662, 0.6666, 0.5494], ["N", 0.3302, 0.0005, 0.5484], ["N", 0.1645, 0.1682, 0.5495], ["N", 0.3332, 0.5019, 0.5499], ["N", 0.4983, 0.8348, 0.5502], ["N", 0.499, 0.3345, 0.5496], ["N", 0.663, 0.6656, 0.5499], ["N", 0.832, 0.0024, 0.5485], ["N", 0.6669, 0.1703, 0.5487], ["N", 0.8342, 0.5016, 0.5507], ["N", 0.9964, 0.8317, 0.5488], ["N", 0.0005, 0.3348, 0.5494], ["Ga", 0.1666, 0.6664, 0.5105], ["Ga", 0.3325, 0.0001, 0.5099], ["Ga", 0.1665, 0.1675, 0.5104], ["Ga", 0.3335, 0.5001, 0.5109], ["Ga", 0.4995, 0.833, 0.5105], ["Ga", 0.5001, 0.3339, 0.5105], ["Ga", 0.666, 0.6659, 0.5107], ["Ga", 0.8333, 0.0006, 0.5099], ["Ga", 0.6672, 0.1678, 0.5101], ["Ga", 0.8339, 0.5004, 0.511], ["Ga", 0.9993, 0.8326, 0.5101], ["Ga", 0.0007, 0.3338, 0.5106], ["N", 0.0, 0.5, 0.4974], ["N", 0.1667, 0.8333, 0.4974], ["N", 0.0, 0.0, 0.4974], ["N", 0.1667, 0.3333, 0.4974], ["N", 0.3333, 0.6667, 0.4974], ["N", 0.3333, 0.1667, 0.4974], ["N", 0.5, 0.5, 0.4974], ["N", 0.6667, 0.8333, 0.4974], ["N", 0.5, 0.0, 0.4974], ["N", 0.6667, 0.3333, 0.4974], ["N", 0.8333, 0.6667, 0.4974], ["N", 0.8333, 0.1667, 0.4974], ["Ga", 0.0, 0.5, 0.4582], ["Ga", 0.1667, 0.8333, 0.4582], ["Ga", 0.0, 0.0, 0.4582], ["Ga", 0.1667, 0.3333, 0.4582], ["Ga", 0.3333, 0.6667, 0.4582], ["Ga", 0.3333, 0.1667, 0.4582], ["Ga", 0.5, 0.5, 0.4582], ["Ga", 0.6667, 0.8333, 0.4582], ["Ga", 0.5, 0.0, 0.4582], ["Ga", 0.6667, 0.3333, 0.4582], ["Ga", 0.8333, 0.6667, 0.4582], ["Ga", 0.8333, 0.1667, 0.4582], ["N", 0.1667, 0.6667, 0.4454], ["N", 0.3333, 1.0, 0.4454], ["N", 0.1667, 0.1667, 0.4454], ["N", 0.3333, 0.5, 0.4454], ["N", 0.5, 0.8333, 0.4454], ["N", 0.5, 0.3333, 0.4454], ["N", 0.6667, 0.6667, 0.4454], ["N", 0.8333, 1.0, 0.4454], ["N", 0.6667, 0.1667, 0.4454], ["N", 0.8333, 0.5, 0.4454], ["N", 0.0, 0.8333, 0.4454], ["N", 1.0, 0.3333, 0.4454], ["Ga", 0.1667, 0.6667, 0.4062], ["Ga", 0.3333, 1.0, 0.4062], ["Ga", 0.1667, 0.1667, 0.4062], ["Ga", 0.3333, 0.5, 0.4062], ["Ga", 0.5, 0.8333, 0.4062], ["Ga", 0.5, 0.3333, 0.4062], ["Ga", 0.6667, 0.6667, 0.4062], ["Ga", 0.8333, 1.0, 0.4062], ["Ga", 0.6667, 0.1667, 0.4062], ["Ga", 0.8333, 0.5, 0.4062], ["Ga", 0.0, 0.8333, 0.4062], ["Ga", 1.0, 0.3333, 0.4062], ["N", 0.0, 0.5, 0.3933], ["N", 0.1667, 0.8333, 0.3933], ["N", 0.0, 0.0, 0.3933], ["N", 0.1667, 0.3333, 0.3933], ["N", 0.3333, 0.6667, 0.3933], ["N", 0.3333, 0.1667, 0.3933], ["N", 0.5, 0.5, 0.3933], ["N", 0.6667, 0.8333, 0.3933], ["N", 0.5, 0.0, 0.3933], ["N", 0.6667, 0.3333, 0.3933], ["N", 0.8333, 0.6667, 0.3933], ["N", 0.8333, 0.1667, 0.3933], ["Ga", 0.0, 0.5, 0.3541], ["Ga", 0.1667, 0.8333, 0.3541], ["Ga", 0.0, 0.0, 0.3541], ["Ga", 0.1667, 0.3333, 0.3541], ["Ga", 0.3333, 0.6667, 0.3541], ["Ga", 0.3333, 0.1667, 0.3541], ["Ga", 0.5, 0.5, 0.3541], ["Ga", 0.6667, 0.8333, 0.3541], ["Ga", 0.5, 0.0, 0.3541], ["Ga", 0.6667, 0.3333, 0.3541], ["Ga", 0.8333, 0.6667, 0.3541], ["Ga", 0.8333, 0.1667, 0.3541], ["N", 0.1667, 0.6667, 0.3413], ["N", 0.3333, 1.0, 0.3413], ["N", 0.1667, 0.1667, 0.3413], ["N", 0.3333, 0.5, 0.3413], ["N", 0.5, 0.8333, 0.3413], ["N", 0.5, 0.3333, 0.3413], ["N", 0.6667, 0.6667, 0.3413], ["N", 0.8333, 1.0, 0.3413], ["N", 0.6667, 0.1667, 0.3413], ["N", 0.8333, 0.5, 0.3413], ["N", 0.0, 0.8333, 0.3413], ["N", 1.0, 0.3333, 0.3413], ["H", 0.3333, 1.0, 0.3208], ["H", 0.1667, 0.1667, 0.3208], ["H", 0.3333, 0.5, 0.3208], ["H", 0.5, 0.8333, 0.3208], ["H", 0.6667, 0.6667, 0.3208], ["H", 0.6667, 0.1667, 0.3208], ["H", 0.8333, 0.5, 0.3208], ["H", 0.0, 0.8333, 0.3208], ["H", 1.0, 0.3333, 0.3208], ["Ga", 0.0037, 0.5027, 0.0009], ["Ga", 0.1676, 0.8305, 0.9997], ["Ga", 0.0005, 0.9956, 0.9988], ["Ga", 0.1669, 0.33, 0.9978], ["Ga", 0.3312, 0.6628, 0.9996], ["Ga", 0.3351, 0.1682, 0.9983], ["Ga", 0.5001, 0.4954, 0.9974], ["Ga", 0.6707, 0.8328, 0.0062], ["Ga", 0.5009, 0.0021, 0.0057], ["Ga", 0.6682, 0.338, 0.0007], ["Ga", 0.8377, 0.6659, 0.9998], ["Ga", 0.8379, 0.1681, 0.9992], ["N", 0.1722, 0.669, 0.0144], ["N", 0.3339, 0.0006, 0.0126], ["N", 0.1653, 0.1631, 0.0122], ["N", 0.3346, 0.4978, 0.0115], ["N", 0.5016, 0.8332, 0.0123], ["N", 0.4999, 0.3329, 0.0134], ["N", 0.6658, 0.6632, 0.0124], ["N", 0.8357, 0.9998, 0.0135], ["N", 0.6699, 0.1684, 0.0122], ["N", 0.837, 0.5016, 0.0138], ["N", 0.0025, 0.8327, 0.0128], ["N", 0.0034, 0.334, 0.0125], ["Ga", 0.1669, 0.667, 0.0524], ["Ga", 0.3311, 0.0004, 0.0522], ["Ga", 0.1665, 0.1666, 0.0511], ["Ga", 0.3331, 0.4985, 0.051], ["Ga", 0.4984, 0.8317, 0.0531], ["Ga", 0.4993, 0.3332, 0.0517], ["Ga", 0.6661, 0.6633, 0.0522], ["Ga", 0.836, 0.0019, 0.0525], ["Ga", 0.6691, 0.1691, 0.0523], ["Ga", 0.8345, 0.5007, 0.0522], ["Ga", 0.0003, 0.8335, 0.0517], ["Ga", 0.0019, 0.3342, 0.0515], ["N", 0.0, 0.5, 0.0649], ["N", 0.1667, 0.8333, 0.0649], ["N", 0.0, 0.0, 0.0649], ["N", 0.1667, 0.3333, 0.0649], ["N", 0.3333, 0.6667, 0.0649], ["N", 0.3333, 0.1667, 0.0649], ["N", 0.5, 0.5, 0.0649], ["N", 0.6667, 0.8333, 0.0649], ["N", 0.5, 0.0, 0.0649], ["N", 0.6667, 0.3333, 0.0649], ["N", 0.8333, 0.6667, 0.0649], ["N", 0.8333, 0.1667, 0.0649], ["Ga", 0.0, 0.5, 0.1041], ["Ga", 0.1667, 0.8333, 0.1041], ["Ga", 0.0, 0.0, 0.1041], ["Ga", 0.1667, 0.3333, 0.1041], ["Ga", 0.3333, 0.6667, 0.1041], ["Ga", 0.3333, 0.1667, 0.1041], ["Ga", 0.5, 0.5, 0.1041], ["Ga", 0.6667, 0.8333, 0.1041], ["Ga", 0.5, 0.0, 0.1041], ["Ga", 0.6667, 0.3333, 0.1041], ["Ga", 0.8333, 0.6667, 0.1041], ["Ga", 0.8333, 0.1667, 0.1041], ["N", 0.1667, 0.6667, 0.1169], ["N", 0.3333, 1.0, 0.1169], ["N", 0.1667, 0.1667, 0.1169], ["N", 0.3333, 0.5, 0.1169], ["N", 0.5, 0.8333, 0.1169], ["N", 0.5, 0.3333, 0.1169], ["N", 0.6667, 0.6667, 0.1169], ["N", 0.8333, 1.0, 0.1169], ["N", 0.6667, 0.1667, 0.1169], ["N", 0.8333, 0.5, 0.1169], ["N", 0.0, 0.8333, 0.1169], ["N", 1.0, 0.3333, 0.1169], ["Ga", 0.1667, 0.6667, 0.1561], ["Ga", 0.3333, 1.0, 0.1561], ["Ga", 0.1667, 0.1667, 0.1561], ["Ga", 0.3333, 0.5, 0.1561], ["Ga", 0.5, 0.8333, 0.1561], ["Ga", 0.5, 0.3333, 0.1561], ["Ga", 0.6667, 0.6667, 0.1561], ["Ga", 0.8333, 1.0, 0.1561], ["Ga", 0.6667, 0.1667, 0.1561], ["Ga", 0.8333, 0.5, 0.1561], ["Ga", 0.0, 0.8333, 0.1561], ["Ga", 1.0, 0.3333, 0.1561], ["N", 0.0, 0.5, 0.169], ["N", 0.1667, 0.8333, 0.169], ["N", 0.0, 0.0, 0.169], ["N", 0.1667, 0.3333, 0.169], ["N", 0.3333, 0.6667, 0.169], ["N", 0.3333, 0.1667, 0.169], ["N", 0.5, 0.5, 0.169], ["N", 0.6667, 0.8333, 0.169], ["N", 0.5, 0.0, 0.169], ["N", 0.6667, 0.3333, 0.169], ["N", 0.8333, 0.6667, 0.169], ["N", 0.8333, 0.1667, 0.169], ["Ga", 0.0, 0.5, 0.2082], ["Ga", 0.1667, 0.8333, 0.2082], ["Ga", 0.0, 0.0, 0.2082], ["Ga", 0.1667, 0.3333, 0.2082], ["Ga", 0.3333, 0.6667, 0.2082], ["Ga", 0.3333, 0.1667, 0.2082], ["Ga", 0.5, 0.5, 0.2082], ["Ga", 0.6667, 0.8333, 0.2082], ["Ga", 0.5, 0.0, 0.2082], ["Ga", 0.6667, 0.3333, 0.2082], ["Ga", 0.8333, 0.6667, 0.2082], ["Ga", 0.8333, 0.1667, 0.2082], ["N", 0.1667, 0.6667, 0.221], ["N", 0.3333, 1.0, 0.221], ["N", 0.1667, 0.1667, 0.221], ["N", 0.3333, 0.5, 0.221], ["N", 0.5, 0.8333, 0.221], ["N", 0.5, 0.3333, 0.221], ["N", 0.6667, 0.6667, 0.221], ["N", 0.8333, 1.0, 0.221], ["N", 0.6667, 0.1667, 0.221], ["N", 0.8333, 0.5, 0.221], ["N", 0.0, 0.8333, 0.221], ["N", 1.0, 0.3333, 0.221], ["H", 0.3333, 1.0, 0.2415], ["H", 0.1667, 0.1667, 0.2415], ["H", 0.3333, 0.5, 0.2415], ["H", 0.5, 0.8333, 0.2415], ["H", 0.6667, 0.6667, 0.2415], ["H", 0.6667, 0.1667, 0.2415], ["H", 0.8333, 0.5, 0.2415], ["H", 0.0, 0.8333, 0.2415], ["H", 1.0, 0.3333, 0.2415], ["O", 0.6723, 0.6224, 0.7527], ["Nb", 0.8962, 0.8209, 0.9322], ["O", 0.7296, 0.6721, 0.9195], ["N", 0.9622, 0.6485, 0.7494], ["Nb", 0.1849, 0.6744, 0.9451], ["O", 0.1735, 0.2679, 0.8661], ["O", 0.3346, 0.6783, 0.9629], ["Nb", 0.9267, 0.4823, 0.6719], ["O", 0.6953, 0.8551, 0.5978], ["O", 0.9923, 0.9834, 0.5975], ["O", 0.7932, 0.3643, 0.698], ["O", 0.3212, 0.1648, 0.5989], ["Hf", 0.4663, 0.8759, 0.7118], ["O", 0.1765, 0.8211, 0.9636], ["Nb", 0.0561, 0.0717, 0.8842], ["N", 0.0686, 0.2331, 0.696], ["O", 0.7686, 0.5508, 0.7993], ["Nb", 0.0895, 0.632, 0.7274], ["O", 0.5929, 0.0738, 0.7185], ["O", 0.8271, 0.1771, 0.5977], ["O", 0.1265, 0.9589, 0.8734], ["O", 0.1384, 0.3133, 0.8106], ["Nb", 0.6739, 0.2135, 0.7453], ["Nb", 0.3315, 0.4437, 0.874], ["O", 0.8489, 0.1995, 0.7415], ["N", 0.3229, 0.5038, 0.7088], ["O", 0.132, 0.2742, 0.7579], ["Hf", 0.4934, 0.5917, 0.7369], ["O", 0.4894, 0.48, 0.6012], ["O", 0.492, 0.3291, 0.6404], ["O", 0.6377, 0.3308, 0.836], ["Nb", 0.1491, 0.6033, 0.8415], ["O", 0.4431, 0.1424, 0.876], ["O", 0.7516, 0.3286, 0.8832], ["O", 0.9347, 0.0622, 0.8563], ["N", 0.8355, 0.0062, 0.6474], ["Nb", 0.5062, 0.1713, 0.6205], ["O", 0.0303, 0.4064, 0.8622], ["O", 0.3444, 0.4648, 0.9096], ["O", 0.6504, 0.3818, 0.7351], ["O", 0.81, 0.6657, 0.5999], ["Hf", 0.3507, 0.3209, 0.9383], ["N", 0.915, 0.9798, 0.9116], ["O", 0.8428, 0.4892, 0.9216], ["O", 0.6095, 0.5804, 0.7], ["O", 0.4548, 0.2419, 0.6937], ["O", 0.3337, 0.0324, 0.641], ["Nb", 0.778, 0.5417, 0.7621], ["Hf", 0.9951, 0.243, 0.8386], ["N", 0.7761, 0.498, 0.6578], ["Nb", 0.1781, 0.518, 0.62], ["O", 0.1711, 0.3053, 0.961], ["Nb", 0.7935, 0.3955, 0.8135], ["Nb", 0.1987, 0.4344, 0.682], ["O", 0.2369, 0.7933, 0.8505], ["O", 0.3822, 0.5202, 0.7716], ["O", 0.0379, 0.5363, 0.9657], ["O", 0.202, 0.5823, 0.8067], ["Nb", 0.3145, 0.3375, 0.6253], ["O", 0.6813, 0.3716, 0.9655], ["Nb", 0.0306, 0.295, 0.7303], ["Hf", 0.6687, 0.5196, 0.6241], ["N", 0.3096, 0.4628, 0.6487], ["Nb", 0.319, 0.0737, 0.6785], ["O", 0.9442, 0.2594, 0.9106], ["Hf", 0.0075, 0.0431, 0.6746], ["Hf", 0.1517, 0.9816, 0.6185], ["O", 0.1072, 0.5346, 0.9173], ["Nb", 0.1572, 0.8067, 0.885], ["Nb", 0.8211, 0.8649, 0.6234], ["O", 0.0294, 0.6218, 0.8771], ["O", 0.1462, 0.564, 0.6571], ["O", 0.5467, 0.8197, 0.6809], ["O", 0.5002, 0.0458, 0.596], ["O", 0.8453, 0.8847, 0.695], ["O", 0.274, 0.77, 0.7303], ["O", 0.2996, 0.5781, 0.8574], ["O", 0.937, 0.3327, 0.6512], ["O", 0.5411, 0.7799, 0.7351], ["Nb", 0.1996, 0.442, 0.7815], ["O", 0.0519, 0.4543, 0.7058], ["O", 0.3446, 0.1797, 0.9626], ["O", 0.1738, 0.1843, 0.9153], ["O", 0.1008, 0.4828, 0.7538], ["O", 0.4865, 0.4302, 0.8646], ["O", 0.1609, 0.8422, 0.5975], ["O", 0.6207, 0.1556, 0.6459], ["O", 0.5413, 0.3654, 0.9155], ["O", 0.2703, 0.8077, 0.9115], ["Nb", 0.6982, 0.4941, 0.9381], ["N", 0.1846, 0.3549, 0.6015], ["O", 0.7944, 0.369, 0.7747], ["O", 0.5022, 0.483, 0.9609], ["O", 0.8261, 0.6719, 0.9636], ["O", 0.8535, 0.1538, 0.964], ["O", 0.9712, 0.9758, 0.9623], ["O", 0.15, 0.012, 0.6945], ["O", 0.1894, 0.1608, 0.6472], ["O", 0.5621, 0.1208, 0.7707], ["O", 0.3607, 0.9441, 0.6884], ["Hf", 0.9929, 0.1567, 0.9397], ["O", 0.3188, 0.6589, 0.6005], ["Nb", 0.9411, 0.4147, 0.8974], ["Nb", 0.574, 0.3123, 0.8734], ["Nb", 0.6746, 0.7568, 0.6803], ["O", 0.9961, 0.8894, 0.6452], ["O", 0.9637, 0.539, 0.827], ["O", 0.6491, 0.3404, 0.6001], ["O", 0.0277, 0.4996, 0.6], ["Hf", 0.7973, 0.1599, 0.6349], ["N", 0.6883, 0.6979, 0.6454], ["Hf", 0.64, 0.4102, 0.6927], ["O", 0.0266, 0.7908, 0.9164], ["O", 0.8448, 0.2545, 0.82], ["O", 0.0219, 0.6534, 0.6935]]}, "definitions": "The barrier for holes is the channel's valence edge less the insulator's, and that for electrons is the insulator's conduction edge less the channel's. By our own rule, the glass's valence edge passes over one filled level for every 20 anions, which in oxides usually puts it 0.2 to 0.7 eV under the highest, and with nitrogen can put it further. Its conduction edge passes over up to as many empty levels that are spread over fewer than ten atoms.", "run_times": ["r²SCAN and HSE06 on the channel's crystal (4 atoms): 11 s on 16 vCPUs (Intel Xeon).", "melt, quench and vibrations of the glass with PET-MAD, 6 runs (97 atoms): 1,223 to 1,701 s each on 4 vCPUs (AMD EPYC).", "r²SCAN relaxation of the glass in the DFT code, 6 runs (97 atoms): 277 to 909 s each on 16 vCPUs (Intel Xeon).", "levels of the glass in the DFT code, once with HSE06 and twice with dielectric-dependent PBE0, 6 runs (97 atoms): 410 to 1,026 s each on 16 vCPUs (AMD EPYC, Intel Xeon).", "melt and quench of the insulator on the channel with PET-MAD, 10 runs (283 atoms): 596 to 1,910 s each on 16 vCPUs (AMD EPYC, Intel Xeon).", "r²SCAN relaxation of the stack in the DFT code, 10 runs (373 atoms): 448 to 1,454 s each on 16 vCPUs (Intel Xeon)."]}